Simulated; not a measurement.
{"formula": "ErAgTe2", "space_group": "P-42_1m", "property": "refractive index and optical absorption", "method": {"name": "r²SCAN+rVV10 by independent particles, moved to HSE06's gap, without excitons, local fields, phonons or spin–orbit coupling", "program": "our DFT code"}, "notes": ["If p, d or f levels of Te form a band edge, spin–orbit coupling mixes them, which can brighten a weak or forbidden transition, though not one that parity forbids, and can shrink the spread between polarisations. The 4f electrons of Er are held in the core, so every transition from or to them is missing, and the real crystal can absorb light below these onsets.", "The onsets share the error of HSE06's gap. In our tests on 80 compounds of Cu or Ag, HSE06 missed the measured gap by 0.35 eV on average, and was usually too narrow.", "Coordinates of k are in the reciprocal axes of the conventional cell.", "The remaining notes are on the crystal's structure and ground state.", "Only estimates put some other structures of this formula higher, so one may still be lower. They rest partly on a stored DFT result in VASP's r²SCAN+rVV10, shifted by a fit to the scale of our DFT code's r²SCAN+rVV10, and partly on a structure that a learned potential relaxed, and DFT didn't.", "Er is calculated as trivalent, with its 4f electrons held in the core, so their moment and levels are left out. Its PAW file is pslibrary's, regenerated with an added f projector that was set by agreement with VASP.", "r²SCAN+rVV10 puts Cu's and Ag's filled d levels too high, so such a compound's gap is typically 0.6 to 1.1 eV too narrow, and can close.", "The ground state's values with spin–orbit coupling are our DFT code's without it, plus the changes that VASP finds in r²SCAN, since our DFT code can't add it with our PAW files that hold 4f electrons in the core."], "caution": "Some of these results are doubtful; see the notes after them.", "structure": {"cell": {"a": 7.056, "c": 4.588}, "sites": [["Ag", "2a", 0, 0, 0], ["Er", "2c", 0, 0.5, 0.1968], ["Te", "4e", 0.2026, 0.7026, 0.7096]], "relaxed_in": "r²SCAN+rVV10", "starting_structure": "a calculated one from the Materials Project"}, "values": {"refractive_index_at_long_wavelengths": 3.08, "electronic_permittivity": 9.5, "refractive_index_at_589_nm": 3.74, "refractive_index_at_589_nm_by_polarisation": {"across c": 3.75, "along c": 3.7}, "birefringence_at_long_wavelengths": 0.088, "birefringence_at_589_nm": 0.052, "abbe_number": null, "onset_of_direct_absorption_at_1_per_μm_eV": 1.95, "onset_above_band_gap_eV": 0.54, "onset_of_direct_absorption_at_10_per_μm_eV": 2.57, "direct_absorption_at_589_nm_per_μm": 2.6, "efficiency_of_an_ideal_solar_cell_0.5_μm_thick_by_direct_absorption_percent": 18.8}, "ground_state": {"method": "r²SCAN+rVV10", "program": "our DFT code", "energy_above_hull_meV_per_atom": 0, "magnetic_order_without_4f_moments": "none"}, "notes_on_the_results": {"notes": ["Every transition is moved up by 0.36 eV, which makes the least direct gap 1.45 eV, as in HSE06. The band gap in HSE06 is 1.41 eV, and without phonons nothing is absorbed between the two.", "The transition across r²SCAN+rVV10's least direct gap, at a point near k = (0, 0, 0.03), is forbidden or nearly so: its Kane energy 2|p|²/m is under 0.01 eV. The first transition at that point whose mean Kane energy is 1 eV or more lies 0.55 eV higher.", "Direct absorption that is under 1 per μm, but can still matter in a thick piece, begins at the least direct gap of 1.45 eV.", "Some polarisation reaches 1 per μm at 1.83 eV, and at 2.08 eV all of them do, a spread of 0.25 eV. By axis, it is first reached at 2.08 eV across c and 1.83 eV along c.", "Up to 8 eV, the mean ε₂, smoothed, has peaks of 14 at 2.8 eV and 13 at 3.5 eV.", "Light of 589 nm lies above the direct gap, so the index there is the real part of a complex one, which we haven't tested and which can change fast with the wavelength. The mean index rises by 1.1982 from 656 to 486 nm, for an Abbe number of 2.3, which doesn't count, since the crystal absorbs at or near those wavelengths.", "Sunlight (AM1.5G) offers 32.5 mA/cm² above the band gap of 1.41 eV, of which a film 500 nm thick on a mirror, with no reflection at its front, absorbs 18.6. With only the radiative loss of a perfect absorber with that gap, a film's efficiency would be 18.8%.", "Spin–orbit coupling, which is left out, narrows the least direct gap by an estimated 0.07 eV, and may move the onsets by as much."], "on_the_method": {"known_error": "We have no test with 4f electrons held in the core, and in our tests on 54 other crystals with direct gaps over 1.2 eV, it missed the refractive index measured below the gap by 3% on average."}}, "run_times": {"this_property": ["Our DFT code, HSE06 single point with band energies (8 atoms, 64 k-points, bands at 3 k-points): 54 s on 16 vCPUs (AMD EPYC).", "Our DFT code, r²SCAN+rVV10 single point with independent-particle optics, 2 runs (8 atoms, 72 k-points): 35 s (1 k-point for the optics, 24 empty bands) and 3.5 min (51 empty bands) on 4 vCPUs (AMD EPYC).", "Together these used 31 vCPU-minutes."]}}